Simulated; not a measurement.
{"formula": "In2GeSe", "space_group": "I-42d", "property": "point defect", "of": {"defect": "Se on In's site"}, "method": {"name": "DD-RSH-CAM supercell at one k-point, with the atoms held where r²SCAN+rVV10 left them after a search in PBEsol, and corrected for its size", "program": "VASP 6.6.1, with our DFT code for the band gap and the permittivities, and pydefect 0.10.1 for the correction", "known_error": "This sort of defect wasn't checked systematically, but donors' levels deeper than 0.1 eV were 0.4 eV from measured ones on average, and anion vacancies' 0.2 eV."}, "notes": ["Those differ slightly, which adds to the error of any difference between the runs, and can by itself fail a check.", "VASP then ran DD-RSH-CAM on four of the defect's structures and on the perfect cell, with the atoms held. Those are the states that were stable in r²SCAN or might become so, and the hybrid hasn't tested any other charge. The valence-band top is the perfect cell's highest level, moved by r²SCAN's step from its k-point to the true top, and the gap of 0.5 eV is DD-RSH-CAM's by our DFT code. DD-RSH-CAM's share of exact exchange falls from 100% at short range to 7% at long range, which is the inverse of the crystal's electronic permittivity, and is half way between at 0.4 Å.", "Only the nearest neighbours are listed, so longer bonds may be left out."], "caution": "Some of these results are doubtful; see the notes after them.", "values": {"host_band_gap_eV": 0.55, "stable_charges": [1, 0, -1], "transition_levels": [{"charges": "+1/0", "above_valence_band_eV": 0.06, "below_conduction_band_eV": 0.48}, {"charges": "0/-1", "above_valence_band_eV": 0.52, "below_conduction_band_eV": 0.02}]}, "structure": {"cell": {"a": 6.122, "c": 12.458}, "sites": [["In", "8d", 0.2283, 0.25, 0.125], ["Ge", "4a", 0, 0, 0], ["Se", "4b", 0, 0, 0.5]], "relaxed_in": "r²SCAN+rVV10", "starting_structure": "a calculated one from the Alexandria database"}, "ground_state": {"method": "r²SCAN+rVV10", "program": "our DFT code", "energy_above_hull_meV_per_atom": 15, "magnetic_order": "none"}, "notes_on_the_results": {"notes": ["Charges from +3 to −1 were calculated, in a supercell of 48 atoms whose images lie 11.5 Å apart. There, at one mean-value k-point, away from Γ, VASP relaxed 19 defect structures with PBEsol, and then, with r²SCAN+rVV10, the best at each charge that the defect held. A relaxation stops, often at its first step in the second functional, once it is predicted to gain under 4 meV more in the first or 8 meV in the second, and that gain is counted. One that runs out of steps may have up to 50 meV left. The size correction (after Kumagai and Oba) uses a static permittivity of 15.5 to 17.1 by axis, from our DFT code's perturbation theory with r²SCAN. That functional gives this crystal a direct gap of only 0.24 eV, so the permittivity is a rough one, from a coarse k-mesh that avoids the points of high symmetry.", "As the Fermi level rises through the gap, the defect's charge goes from +1 to 0, then −1. (+1/0) lies 0.06 eV above the valence-band top and 0.48 eV below the conduction-band bottom. (0/−1) lies 0.52 eV above the valence-band top and 0.02 eV below the conduction-band bottom.", "Counting from the valence-band top, the study from r²SCAN+rVV10's energies, in HSE06's gap of 0.5 eV, has (+1/0) at 0.04 eV; (0/−1) at 0.48 eV. That puts (+1/0) 0.45 eV and (0/−1) 0.01 eV below HSE06's conduction-band bottom.", "At a charge of +1, it has 2 Ge at 2.44 Å and 1 Se at 2.95 Å, where In had 2 Ge at 2.59 Å and 2 Se at 2.74 Å (of which 1 Se is now 3.06 Å away). At a charge of 0, with one unpaired electron and 33% of the atoms' spin on one Se, it has 2 Ge at 2.41 Å, where In had 2 Ge at 2.59 Å and 2 Se at 2.74 Å (of which 2 Se are now 3.10 to 3.59 Å away), and lies 1.0 Å off the site. At a charge of −1, it has 2 Ge at 2.39 to 2.42 Å, where In had 2 Ge at 2.59 Å and 2 Se at 2.74 Å (of which 2 Se are now 3.14 to 3.48 Å away), and lies 0.9 Å off the site.", "Not every starting structure settled in the search for a distortion that traps an electron at a charge of +1, so a lower state at a charge of 0 may have been missed.", "The level (+1/0) lies so near the valence-band top that the charge +1 may not be stable. The level (0/−1) lies so near the conduction-band bottom that the charge −1 may not be stable.", "The remaining notes are on the crystal's structure and ground state.", "In r²SCAN+rVV10, a gap as narrow as this crystal's is often half the real one, or less."]}, "run_times": {"this_property": ["Our DFT code, r²SCAN DFPT permittivity and Born charges with their ground state (8 atoms, 200 k-points, 10×10×10 k-mesh for the density and further k-points of its own for the field's response): 5.5 min on 4 vCPUs (Intel Xeon Platinum 8488C).", "Our DFT code, RPA@r²SCAN dielectric matrix at one q-point with its ground state (8 atoms, 4 k-points, 974 empty bands, 150 eV screening cutoff): 23 s on 16 vCPUs (AMD EPYC).", "Our DFT code, DD-RSH-CAM single point (8 atoms, 75 k-points): 55 s on 16 vCPUs (AMD EPYC).", "Our DFT code, DD-RSH-CAM's screened stand-in single point with band energies, 2 runs (8 atoms, 75 k-points): 92 s (bands at 1 k-point) and 99 s (bands at 3 k-points) on 16 vCPUs (AMD EPYC).", "Our DFT code, r²SCAN single point, 2 runs (8 atoms): 6 s (36 k-points) and 12 s (200 k-points) on 4 vCPUs (AMD EPYC).", "Our DFT code, r²SCAN single point with band energies, 4 runs (8 atoms): from 7 s (75 k-points, bands at 4 k-points) to 19 s (5×5×5 k-mesh, bands at 70 k-points) on 4 vCPUs, summing to 47 s.", "Our DFT code, HSE06 single point with band energies, 2 runs (8 atoms, 75 k-points): 56 s (bands at 1 k-point) and 68 s (bands at 3 k-points) on 16 vCPUs (AMD EPYC).", "Our DFT code, r²SCAN DFPT permittivity and Born charges with their ground state (8 atoms, 32 k-points): 7.5 min on 4 vCPUs (Intel Xeon 6975P-C).", "Our DFT code, r²SCAN DFPT Γ-point phonons with their ground state (8 atoms, 32 k-points): 12 min on 4 vCPUs (Intel Xeon 6975P-C).", "pydefect, finite-size charge corrections, 29 runs: 2 to 3 s each on 4 vCPUs, summing to 70 s.", "Its runs, timed or not, include those on the perfect crystal, and the semilocal search for the defect's structures."]}}